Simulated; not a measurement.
{"formula": "SrCoO3", "space_group": "Cmc2_1", "property": "Bader charges", "method": {"name": "r²SCAN+U (U = 2.3 eV on Co), with Bader's analysis of the density", "program": "our DFT code", "known_error": "In our tests on over 100 crystals, our DFT code's and VASP's mean charges of an element differed by 0.01 e in the median, and by about 0.3 e at most, in perchlorates, where our DFT code's match a calculation with all the electrons."}, "notes": ["Sites are numbered by element in the order of the structure's list, and are given only where an element's atoms differ by 0.05 e or more.", "A Bader charge is not an oxidation state: in a salt it's usually smaller, and in an alloy it also counts how the atoms share the space.", "Our own script averages the atoms' charges, and gives any maximum of the density on a bond between two like atoms of a non-metal or metalloid to those atoms.", "Electrons between the atoms, as in an electride, count as an atom's unless the density has a maximum there.", "The remaining notes are on the crystal's structure and ground state.", "A real form can lie above another if it is made at high pressure or temperature. DFT can also misrank two forms, as r²SCAN puts rutile above anatase, and hcp Co above bcc.", "r²SCAN+U can choose the wrong magnetic order, or give one to a crystal that really has none.", "With a U, an order of the d orbitals can distort a crystal far more than it really does."], "caution": "The crystal's structure or ground state is in some doubt; see the notes after the results.", "values": {"mean_charges_e": {"Sr": 1.64, "Co": 1.75, "O": -1.13}, "charges_of_unlike_sites_e": {"O1": -1.14, "O2": -1.16, "O3": -1.11, "O4": -1.13, "O5": -1.12}, "mean_basin_volumes_Å3": {"Sr": 15.1, "Co": 6.9, "O": 11.7}}, "structure": {"cell": {"a": 7.646, "b": 10.923, "c": 5.463}, "sites": [["Sr", "8b", 0.2455, 0.1255, 0], ["Co", "4a", 0, 0.1246, 0.4972], ["Co", "4a", 0, 0.3752, 0.001], ["O", "4a", 0, 0.0038, 0.7591], ["O", "4a", 0, 0.2518, 0.2488], ["O", "4a", 0, 0.2621, 0.7645], ["O", "4a", 0, 0.496, 0.2242], ["O", "8b", 0.2333, 0.1268, 0.5047]], "relaxed_in": "r²SCAN+U (U = 2.3 eV on Co)", "starting_structure": "a calculated one from the Materials Project"}, "ground_state": {"method": "r²SCAN+U", "program": "our DFT code", "energy_above_hull_meV_per_atom": 56, "magnetic_order": "ferromagnetic"}, "notes_on_the_results": {"notes": ["The remaining notes are on the crystal's structure and ground state.", "The crystal's relaxation began in space group Amm2 with 20 atoms in the primitive cell, and didn't keep that symmetry.", "Another structure of this formula, one built by analogy with a form of BaSr₃Co₄O₁₂, in space group Pnma, lies 53 meV per atom below the crystal.", "The crystal comes out as a metal with its U, which suits insulators: a U favours moments, and an order of charges or orbitals that would open a gap can be missed."]}, "run_times": {"this_property": ["Our DFT code, r²SCAN+U single point with Bader charges (20 atoms, 448 k-points, spin-polarised): 80 s on 16 vCPUs (AMD EPYC)."]}}